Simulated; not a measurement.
{"material": "amorphous SiO₂/largely crystalline HfO₂ with an oxide layer of 75% Ta and 25% Mo", "family": "dipole layers between amorphous silica and largely crystalline hafnia", "design": {"dopant": "Mo", "codopant": "Ta", "share": 75}, "added_cations_1e14_per_cm2": {"Mo": 1.81, "Ta": 5.44}, "method": "Learned potentials made this structure. NEP89 quenched the two films, and PET-MAD relaxed them, and then, with every mass set to 25 u, melted the middle of the stack at 5000 K, held it at 3200 K for 4.5 ps, cooled it to 1400 K in 9 ps and then to 100 K, and relaxed it. r²SCAN at 500 eV (PAW, Γ point, dipole correction) then relaxed it for up to 12 steps, towards 0.12 eV/Å. Atoms tagged 0 stayed where the potentials put them, and those tagged 2 moved as one body. The undoped stacks' and crystalline oxides' values were calculated beforehand in the DFT code, with the same PAW files. A threshold shift is the vacuum step of a blank, which is the same stack with a layer of HfO₂, less this stack's.", "check_against_measurements": "This method missed its check: for six elements, differences between mean shifts were 0.32 V off, where 0.25 was allowed and predicting no change gives 0.44. That supports a large change's direction, and not its size. The other quantities are unchecked. No measured shift was compared for Mo.", "limits": "There is no silicon channel, gate metal or fixed charge, and the layer was put at the interface by hand. The potentials have no explicit long-range electrostatics. PET-MAD's energies favour large dipoles more than r²SCAN's do, so it probably exaggerates differences between layers. The slab's free faces can set its gap. The melt's height is fixed by an assumed volume for each oxide, which the added thickness mostly repeats.", "note": "This is one small glass. Its step scatters from glass to glass by 0.6 to 1.2 V, depending on the layer, so only the mean of many is a prediction. A state's shares are as the DFT code divides it among the atoms, and another division would give other shares.", "zero_of_the_shifts": "The blank only adds HfO₂ to HfO₂, which should shift nothing, yet its vacuum step lies 0.26 ± 0.05 V from that of the stack with no layer, for an unknown cause. So the zero of these shifts is unsure by about that much, and those from the blank were mostly more negative than the measured ones.", "threshold_shift_of_all_cells_V": {"mean": -0.332, "standard_error": 0.071, "cells": 123, "mean_from_the_stack_with_no_layer": -0.061}, "r2SCAN": {"vacuum_step_hafnia_less_silica_eV": -0.651, "slab_gap_eV": 2.154, "highest_filled_state_shares": {"O": 0.95, "Si": 0.0, "Hf": 0.05, "Ta": 0.0, "Mo": 0.0}, "lowest_empty_state_shares": {"O": 0.37, "Si": 0.0, "Hf": 0.03, "Ta": 0.06, "Mo": 0.54}, "threshold_shift_V": -1.189, "largest_force_left_eV_per_angstrom": 0.094, "dopants": {"Mo": {"effective_coordination_number": 4.09, "oxygen_bond_angstrom": 1.789, "share_of_its_oxygens_on_Si": 0.11, "share_of_its_oxygens_on_Hf": 0.33}, "Ta": {"effective_coordination_number": 4.86, "oxygen_bond_angstrom": 1.92, "share_of_its_oxygens_on_Si": 0.2, "share_of_its_oxygens_on_Hf": 0.52}}, "Si_O_Si_bridges": 45, "oxygens_on_one_Si": 6, "O_O_bonds": 0}, "structure_from_the_learned_potentials": {"cell_angstrom": [10.5, 10.5, 30.0], "elements": "O Si O Si O O Si Si O Si O Si O O O O Si O O O O Si Si O O O Si O O O O O Si O O O O Si O O O O Si O O Si Si Si O O O Si O O Si O O O O O O Si Si O O O O O Si Si Si Si O Hf O O Hf O O O Hf Hf O O O Hf O Hf O Hf O O Hf O O O O Hf O O O O O Hf Hf O O Hf Hf O O Hf Hf O Hf O O Hf O O O O O O O O Hf O Hf O Hf O O O O O O Hf O O O Hf Hf Hf O O Ta O O Ta O O O O O O Ta Ta Mo O O O O O Mo O O O O Ta O O Ta", "tags": "00111000011111000101011110011001010101110110101111110011011000000000001111222222211212111121222212111111212122222222212111122221112212121111211111111111111111111111111111111", "positions_angstrom": [[10.264, 2.8, 5.356], [2.263, 7.018, 6.901], [4.435, 5.831, 13.35], [8.971, 1.157, 10.628], [3.926, 7.094, 10.938], [3.798, 2.827, 8.145], [10.419, 5.594, 7.396], [8.931, 3.667, 5.865], [3.517, 6.931, 5.898], [4.931, 6.885, 12.238], [5.259, 1.817, 9.928], [3.725, 2.455, 9.728], [8.06, 4.336, 11.677], [5.578, 9.883, 10.912], [2.628, 7.058, 8.481], [5.298, 7.05, 7.721], [6.586, 6.3, 8.314], [0.352, 8.937, 13.718], [7.691, 7.498, 8.379], [8.795, 6.472, 10.527], [1.378, 5.684, 6.717], [2.8, 1.053, 12.081], [5.181, 9.814, 12.483], [9.011, 2.503, 9.746], [10.4, 0.394, 10.541], [4.754, 1.205, 6.204], [3.985, 2.627, 6.541], [7.65, 0.445, 10.031], [3.306, 2.333, 12.921], [5.816, 10.239, 8.175], [1.142, 0.468, 5.986], [5.093, 8.3, 13.004], [9.658, 3.0, 8.426], [3.66, 10.31, 12.565], [2.437, 2.69, 5.993], [2.043, 4.545, 12.876], [10.167, 6.987, 8.173], [7.47, 5.667, 11.004], [2.972, 3.745, 10.442], [8.898, 1.873, 12.08], [7.506, 3.908, 5.079], [1.658, 8.588, 10.479], [6.052, 0.374, 9.704], [3.308, 9.922, 7.296], [0.246, 3.74, 11.314], [5.055, 7.336, 6.134], [0.486, 9.546, 9.833], [9.048, 7.416, 9.246], [6.51, 5.483, 9.705], [9.543, 3.746, 13.727], [9.559, 8.8, 9.8], [1.726, 4.469, 11.287], [1.452, 8.335, 6.392], [1.031, 9.946, 8.393], [2.491, 7.197, 10.119], [2.837, 1.257, 10.465], [5.306, 8.948, 5.91], [1.594, 5.949, 10.654], [6.486, 6.502, 11.952], [5.923, 6.235, 5.268], [10.247, 4.506, 8.578], [1.723, 9.815, 6.971], [6.281, 4.722, 5.84], [6.855, 5.044, 7.329], [4.933, 3.802, 5.912], [8.547, 2.899, 7.248], [9.44, 5.187, 6.175], [0.447, 2.175, 7.841], [0.943, 2.064, 6.272], [4.836, 10.209, 6.869], [2.486, 3.362, 13.896], [9.347, 3.456, 12.14], [5.536, 10.24, 19.121], [3.25, 0.04, 17.186], [0.621, 6.437, 24.858], [0.616, 8.879, 24.92], [9.37, 2.491, 24.497], [2.366, 6.486, 22.899], [4.116, 6.436, 24.856], [2.368, 1.239, 22.915], [2.367, 7.732, 24.488], [2.328, 5.012, 20.542], [10.293, 8.267, 20.683], [9.367, 9.211, 23.106], [9.957, 9.308, 16.141], [5.87, 2.491, 24.497], [4.136, 0.177, 21.361], [5.88, 1.08, 20.64], [7.738, 0.309, 16.354], [1.6, 8.937, 19.727], [5.864, 6.49, 22.899], [0.08, 4.154, 16.574], [0.62, 5.074, 23.381], [2.368, 3.957, 23.1], [7.618, 8.879, 24.921], [0.618, 3.636, 24.916], [7.511, 10.304, 21.271], [9.367, 7.735, 24.49], [8.911, 4.055, 19.132], [3.624, 2.014, 17.341], [8.263, 9.821, 18.757], [6.036, 4.69, 19.158], [5.056, 7.253, 19.188], [9.36, 10.166, 20.539], [4.118, 10.326, 23.397], [0.959, 10.396, 21.203], [9.37, 6.487, 22.902], [9.364, 6.508, 20.596], [7.619, 10.327, 23.4], [5.869, 3.962, 23.102], [7.619, 1.194, 24.874], [2.368, 2.489, 24.498], [0.618, 10.326, 23.398], [9.372, 3.957, 23.098], [7.621, 5.073, 23.379], [0.621, 1.192, 24.874], [4.116, 8.877, 24.918], [9.018, 3.138, 20.856], [4.119, 1.191, 24.873], [7.243, 2.526, 21.004], [4.178, 5.21, 21.28], [10.135, 1.484, 17.023], [1.722, 3.129, 20.434], [5.869, 9.215, 23.11], [7.621, 3.636, 24.912], [5.868, 1.243, 22.915], [5.867, 7.733, 24.488], [4.877, 9.986, 16.166], [7.477, 3.924, 17.791], [7.484, 7.447, 20.147], [4.118, 5.073, 23.381], [2.367, 9.212, 23.107], [7.81, 5.187, 21.296], [9.369, 1.238, 22.916], [2.22, 6.967, 19.784], [7.616, 6.439, 24.852], [2.492, 0.28, 19.13], [2.523, 1.38, 20.789], [0.349, 5.197, 21.228], [8.07, 5.82, 17.151], [4.117, 3.634, 24.914], [6.521, 8.638, 18.78], [3.361, 6.763, 18.0], [5.983, 5.978, 20.608], [2.797, 8.692, 17.952], [1.659, 6.429, 16.897], [9.886, 2.834, 15.35], [6.731, 5.687, 14.735], [4.325, 6.666, 16.188], [4.862, 5.259, 15.17], [3.302, 4.767, 18.683], [8.192, 3.1, 16.074], [1.323, 0.696, 12.66], [7.559, 8.48, 14.453], [1.3, 2.608, 14.681], [3.493, 3.966, 14.992], [7.792, 6.934, 15.592], [10.408, 5.957, 16.978], [0.735, 10.474, 14.247], [9.749, 0.95, 14.529], [4.302, 2.412, 20.084], [10.078, 6.52, 18.715], [9.672, 1.503, 20.023], [0.166, 9.758, 18.612], [9.45, 10.397, 17.342], [1.968, 10.438, 15.601], [6.84, 8.238, 16.791], [6.302, 2.296, 18.369], [6.089, 0.089, 13.611], [4.633, 3.218, 18.333], [5.495, 4.199, 16.704], [9.658, 6.752, 15.383], [6.554, 9.842, 15.335]]}, "structure_after_r2SCAN": {"cell_angstrom": [10.5, 10.5, 30.0], "elements": "O Si O Si O O Si Si O Si O Si O O O O Si O O O O Si Si O O O Si O O O O O Si O O O O Si O O O O Si O O Si Si Si O O O Si O O Si O O O O O O Si Si O O O O O Si Si Si Si O Hf O O Hf O O O Hf Hf O O O Hf O Hf O Hf O O Hf O O O O Hf O O O O O Hf Hf O O Hf Hf O O Hf Hf O Hf O O Hf O O O O O O O O Hf O Hf O Hf O O O O O O Hf O O O Hf Hf Hf O O Ta O O Ta O O O O O O Ta Ta Mo O O O O O Mo O O O O Ta O O Ta", "tags": "00111000011111000101011110011001010101110110101111110011011000000000001111222222211212111121222212111111212122222222212111122221112212121111211111111111111111111111111111111", "positions_angstrom": [[10.264, 2.8, 5.356], [2.263, 7.018, 6.901], [4.456, 5.78, 13.263], [8.955, 1.159, 10.628], [3.918, 7.092, 10.905], [3.798, 2.827, 8.145], [10.419, 5.594, 7.396], [8.931, 3.667, 5.865], [3.517, 6.931, 5.898], [4.924, 6.886, 12.199], [5.266, 1.83, 9.928], [3.73, 2.466, 9.724], [8.036, 4.347, 11.693], [5.527, 9.865, 10.874], [2.628, 7.058, 8.481], [5.298, 7.05, 7.721], [6.586, 6.3, 8.314], [0.443, 8.988, 13.628], [7.691, 7.498, 8.379], [8.797, 6.454, 10.509], [1.378, 5.684, 6.717], [2.814, 1.087, 12.055], [5.15, 9.807, 12.452], [8.991, 2.495, 9.73], [10.382, 0.397, 10.526], [4.754, 1.205, 6.204], [3.985, 2.627, 6.541], [7.628, 0.436, 10.056], [3.358, 2.357, 12.89], [5.816, 10.239, 8.175], [1.142, 0.468, 5.986], [5.03, 8.296, 12.982], [9.658, 3.0, 8.426], [3.638, 10.325, 12.556], [2.437, 2.69, 5.993], [2.028, 4.54, 12.862], [10.167, 6.987, 8.173], [7.465, 5.674, 10.996], [2.956, 3.748, 10.433], [8.88, 1.887, 12.07], [7.506, 3.908, 5.079], [1.649, 8.588, 10.474], [6.04, 0.377, 9.703], [3.308, 9.922, 7.296], [0.22, 3.753, 11.296], [5.055, 7.336, 6.134], [0.477, 9.547, 9.831], [9.049, 7.413, 9.244], [6.505, 5.475, 9.698], [9.551, 3.747, 13.723], [9.555, 8.795, 9.801], [1.703, 4.471, 11.276], [1.452, 8.335, 6.392], [1.031, 9.946, 8.393], [2.476, 7.198, 10.113], [2.852, 1.259, 10.436], [5.306, 8.948, 5.91], [1.578, 5.952, 10.643], [6.49, 6.569, 11.898], [5.923, 6.235, 5.268], [10.247, 4.506, 8.578], [1.723, 9.815, 6.971], [6.281, 4.722, 5.84], [6.855, 5.044, 7.329], [4.933, 3.802, 5.912], [8.547, 2.899, 7.248], [9.44, 5.187, 6.175], [0.447, 2.175, 7.841], [0.943, 2.064, 6.272], [4.836, 10.209, 6.869], [2.512, 3.364, 13.872], [9.332, 3.466, 12.144], [5.596, 10.322, 19.007], [3.323, 0.07, 17.097], [0.68, 6.626, 24.718], [0.675, 9.067, 24.779], [9.429, 2.68, 24.356], [2.426, 6.675, 22.759], [4.175, 6.624, 24.716], [2.427, 1.427, 22.775], [2.426, 7.921, 24.348], [2.38, 5.072, 20.421], [10.349, 8.357, 20.545], [9.426, 9.4, 22.966], [10.012, 9.287, 16.056], [5.929, 2.679, 24.357], [4.214, 0.337, 21.22], [5.96, 1.252, 20.471], [7.804, 0.312, 16.242], [1.657, 8.993, 19.629], [5.923, 6.679, 22.758], [0.152, 4.19, 16.505], [0.679, 5.262, 23.241], [2.427, 4.145, 22.96], [7.678, 9.068, 24.781], [0.677, 3.824, 24.775], [7.554, 10.459, 21.133], [9.426, 7.923, 24.349], [9.015, 4.184, 19.076], [3.72, 2.045, 17.238], [8.332, 9.844, 18.641], [6.087, 4.8, 19.037], [5.092, 7.34, 19.039], [9.398, 10.252, 20.429], [4.177, 10.514, 23.257], [1.0, 10.518, 21.077], [9.43, 6.675, 22.762], [9.413, 6.596, 20.433], [7.678, 10.515, 23.259], [5.928, 4.15, 22.962], [7.678, 1.382, 24.734], [2.427, 2.677, 24.357], [0.677, 10.514, 23.258], [9.431, 4.145, 22.958], [7.68, 5.262, 23.238], [0.68, 1.38, 24.734], [4.175, 9.066, 24.777], [9.144, 3.212, 20.787], [4.178, 1.38, 24.732], [7.352, 2.672, 20.925], [4.226, 5.347, 21.14], [10.221, 1.502, 16.937], [1.705, 3.203, 20.332], [5.928, 9.404, 22.97], [7.68, 3.824, 24.772], [5.928, 1.431, 22.775], [5.926, 7.922, 24.348], [4.95, 9.958, 16.116], [7.558, 3.991, 17.78], [7.527, 7.56, 20.006], [4.177, 5.261, 23.24], [2.426, 9.4, 22.966], [7.861, 5.329, 21.162], [9.428, 1.426, 22.776], [2.268, 7.014, 19.653], [7.675, 6.627, 24.712], [2.562, 0.324, 19.019], [2.565, 1.468, 20.656], [0.41, 5.334, 21.094], [8.132, 5.847, 17.036], [4.176, 3.823, 24.773], [6.555, 8.716, 18.639], [3.395, 6.821, 17.872], [6.033, 6.097, 20.484], [2.81, 8.73, 17.831], [1.726, 6.465, 16.732], [9.922, 2.831, 15.348], [6.787, 5.656, 14.611], [4.432, 6.663, 16.09], [4.924, 5.234, 15.087], [3.342, 4.82, 18.551], [8.239, 3.095, 16.076], [1.322, 0.796, 12.594], [7.593, 8.47, 14.322], [1.337, 2.587, 14.644], [3.51, 3.985, 14.968], [7.836, 6.924, 15.452], [10.469, 6.012, 16.827], [0.785, 10.527, 14.184], [9.776, 0.96, 14.456], [4.311, 2.564, 19.986], [10.145, 6.652, 18.542], [9.675, 1.572, 19.861], [0.249, 9.831, 18.491], [9.517, 10.404, 17.241], [2.038, 10.475, 15.519], [6.914, 8.248, 16.664], [6.356, 2.362, 18.408], [6.099, 0.086, 13.528], [4.67, 3.291, 18.224], [5.586, 4.176, 16.602], [9.699, 6.735, 15.218], [6.616, 9.834, 15.244]]}, "run_times": ["melt and quench of 2 cells with the learned potential PET-MAD, 64 runs (173 atoms): 2,261 to 5,002 s each on 4 vCPUs (AMD EPYC, Intel Xeon).", "r²SCAN relaxation, 128 runs (173 atoms): 143 to 1,154 s each on 16 vCPUs (AMD EPYC, Intel Xeon).", "HSE06 single point, 4 runs (173 atoms): 465 to 1,065 s each on 16 vCPUs (AMD EPYC, Intel Xeon)."]}